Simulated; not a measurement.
{"formula": "Ca7Pd2Au2", "space_group": "Imm2", "property": "orbital make-up of the electronic states", "method": {"name": "r²SCAN, with Löwdin's projections of the states", "program": "our DFT code", "known_error": "In our tests on 61 crystals, our DFT code and VASP agreed within 0.05 eV on a centre and 1 point on a share nine times in ten, but another choice of orbitals often changes a share by 10 to 60% of itself, and typically moves a centre by 0.1 eV, or by 0.3 for an early metal's d and 0.7 for a metal's p."}, "notes": ["Our DFT code projects the states on free atoms' orbitals, made orthogonal by Löwdin's method, and our own script averages over energy, so counts and shares are approximate.", "A shell's centre is the mean energy of the middle 80% of its filled states, over all its element's atoms, and its marks are the means around their 10% and 90% points. Its count includes its share of the bonds, so a formally empty shell has one too.", "Energies are from the Fermi level, and states are counted down to −12 eV. A shell may have gaps between its marks, so its centre is a mean and needn't be a level. Weight in a distant band can pull a mark far out, and the centre too.", "Densities of states are of both spins, and are converged to about 5%, except beside narrow peaks and in dips. Those at the Fermi level are averaged over about 0.1 eV, so beside a steep edge they take in its tail.", "The empty d shell of Ca is projected on for the shares, and not for the counts.", "The d shell of Ca is wide enough to take in part of the neighbours' states, so its weight at the Fermi level can be too high.", "These states are calculated without spin–orbit coupling, which would split Au 5d."], "caution": "Some of these results are doubtful; see the notes after them.", "values": {"filled_shells": {"Pd 4d": {"electrons_per_atom": 9.7, "centre_eV": -2.92, "lower_mark_eV": -3.2, "upper_mark_eV": -2.7}, "Au 5d": {"electrons_per_atom": 9.9, "centre_eV": -4.91, "lower_mark_eV": -5.0, "upper_mark_eV": -4.7}}, "states_at_the_fermi_level_per_eV_per_atom": 0.45, "mean_states_per_eV_per_atom_in_ranges_from_the_fermi_level": {"−1.5 to 0 eV": 0.43, "−0.3 to 0 eV": 0.4, "0 to 0.3 eV": 0.58, "0 to 1.5 eV": 0.85}, "shares_at_the_fermi_level_percent": {"Ca 3d": 49, "Pd 4d": 3, "Au 5d": 1, "the rest": 47}, "states_at_the_fermi_level_per_eV_per_atom_of_its_element": {"Ca 3d": 0.35, "Pd 4d": 0.067, "Au 5d": 0.027}}, "structure": {"cell": {"a": 4.178, "b": 15.376, "c": 9.5}, "sites": [["Ca", "2a", 0, 0, 0], ["Ca", "4d", 0, 0.1157, 0.4067], ["Ca", "4d", 0, 0.3149, 0.617], ["Ca", "4d", 0, 0.3632, 0.2397], ["Pd", "4d", 0, 0.237, 0.9169], ["Au", "2a", 0, 0, 0.6709], ["Au", "2b", 0, 0.5, 0.7343]], "relaxed_in": "r²SCAN", "starting_structure": "a calculated one from the Alexandria database"}, "ground_state": {"method": "r²SCAN", "program": "our DFT code", "energy_above_hull_meV_per_atom": 19, "magnetic_order": "none"}, "notes_on_the_results": {"notes": ["Within 1.5 eV of the Fermi level the density of states, per eV and atom and averaged over about 0.1 eV, is highest (1.12) at +1.25 eV. Within 1.5 eV of the Fermi level it is lowest (0.31) at the lower end of that range.", "The rest of the states lies in shells that aren't named, such as most elements' outer s, or in no orbital, as between the atoms. At the Fermi level it is so large that the named shells are a poor description. Most metals' empty p shells aren't projected on, so their neighbours' counts and shares take in part of that weight."]}, "run_times": {"this_property": ["Our DFT code, r²SCAN single point with density of states, 2 runs (11 atoms, 9×9×9 k-mesh, 17×17×17 k-mesh for the density of states): 3.3 to 4.1 min each on 16 vCPUs (AMD EPYC).", "Of these, the runs added for the analysis of the shells (methods run: r²SCAN) used 53 vCPU-minutes.", "Of these, the runs added for the analysis of the Fermi level (methods run: r²SCAN) used 66 vCPU-minutes.", "A calculation may also rest on runs that weren't added for it."]}}